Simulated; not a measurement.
{"what": "One Kr atom of 25 eV hits a free monolayer of h-BN, along the normal, as an ion from a plasma would", "aimed_at": "point 1 of an evenly scattered sequence", "series": "Other records change one of the energy, the projectile, the angle, the aim and the surface.", "method": "Born–Oppenheimer dynamics on r²SCAN forces from plane-wave PAW DFT in VASP, at a cutoff of 400 eV, with the PAW files B_GW, N_GW_new and Kr_GW, the Γ point, Gaussian smearing of 0.08 eV and no dipole correction. Our script moved the atoms by velocity Verlet, with a varying time step. The slab was relaxed in r²SCAN, to forces of 0.01 eV/Å, and starts at rest, with no thermal or zero-point motion. The Kr arrives as a neutral atom with 25 eV far from the surface, and stands for an ion that has been neutralised on its way in. Atoms over 8.1 Å to the side of the first contact have a weak friction, which takes up what would have spread sideways, unless the projectile has touched them or they're off their sites. Spin-polarised states are tried as atoms come loose. They're also tried every 70 steps while a bond is broken. From 248 fs on, up to 32 more trials come every four steps while a recoil of B, C, N, O, S, Se, Mo or W that has been torn from its bonds has no moment, or has come back with a high spin (when a lower one is tried), and up to 20 of them every ten steps while a bond is broken and there's no spin. A torn recoil counts as loose. If a trial's state is lower, and the atom or group that gains the moment is loose, that gets the difference back as motion, having been pulled back by too high a state. Otherwise the difference is lost. Whatever comes clear of the slab is taken out of the cell, and its energy is corrected for the rest of its way by calculating it and the slab apart. The run ends 60 fs after the last atom had 1 eV or was on its way out, or at a limit of time or steps. It goes on for up to 510 fs after the hardest collision while a halogen, or a projectile heavier than He, is driven in and most of the energy is potential, since it may then rebound. If a bond has changed, or the slab has gained or lost an atom, it's then relaxed with its back held, which is a sudden quench.", "surface": "The sheet has the bulk crystal's lattice, and hangs free. The cell is B₇₅N₇₅, over 406 Å², and 0.0 Å thick.", "known_errors": "This is one trajectory, and no yield or mean. The first collision changes smoothly with the aim and the energy, but what leaves and what damage stays can change wholly with a shift of a few tenths of an Å, as a real surface's vibrations would bring. The surface is undamaged, where one under a plasma is soon disordered. The electrons stay in their ground state, so an ion's neutralisation energy and any heating of the electrons are left out. Along the part of its path that lies no more than 1 Å outside the slab, Lindhard and Scharff's formula puts the projectile's loss to them at 0.3 eV (1% of its energy), which is only a rough guide for so slow an atom, and ignores the slab's gap, which should lessen it. The usual cells' sizes and frictions were tested with the learned potential NEP89 and a ZBL repulsion, on 780 impacts of Ar at 25 to 75 eV on 13 surfaces, against cells of about 800 to 1,500 atoms, which for the amorphous ones were wider but no deeper. The projectile's fate was the same in 97%, and the energy that it kept differed by a mean 0.4% of the impact's. Where either cell lost an atom off its top, both lost as many in about 70%. The counts of broken bonds differed by 28% of their mean. The sheet has no substrate, which would stiffen it, and could catch or send back what passes through. This sort of impact hasn't been checked against measurements.", "depths": "Depths count down from the host's top, which is the highest atom of its own elements in the slab at rest, outside any loose molecule, and are negative above that. Bonds are judged by distance.", "first_atoms_near_the_line_of_flight_in_r²SCAN": [{"atom": "B", "depth_Å": 0.0, "off_the_line_by_Å": 0.71, "bonded_to": "3 N", "its_shortest_bond_Å": 1.44, "Bader_charge_e": 2.21}, {"atom": "N", "depth_Å": 0.0, "off_the_line_by_Å": 0.73, "bonded_to": "3 B", "its_shortest_bond_Å": 1.44, "Bader_charge_e": -2.22}, {"atom": "N", "depth_Å": 0.0, "off_the_line_by_Å": 1.88, "bonded_to": "3 B", "its_shortest_bond_Å": 1.44, "Bader_charge_e": -2.22}, {"atom": "B", "depth_Å": 0.0, "off_the_line_by_Å": 1.89, "bonded_to": "3 N", "its_shortest_bond_Å": 1.44, "Bader_charge_e": 2.22}], "outcome_in_r²SCAN": "The Kr is reflected, and keeps 1.48 eV (5.9% of its energy). Nothing else leaves within 262 fs. No bond is left broken or new.", "the_trajectory_in_r²SCAN": {"fs": 262, "steps": 116, "the_projectile's_greatest_depth_Å": -0.42, "its_closest_approaches_Å": {"B": 1.71, "N": 2.04}, "what_came_clear": [{"what": "Kr", "through": "the top", "clear_after_fs": 203, "kinetic_energy_far_away_eV": 1.48, "degrees_from_the_normal": 4, "turned_by_degrees": 176, "cost_of_the_rest_of_its_way_when_taken_out_eV": 0.03}], "greatest_kinetic_energy_of_one_of_the_slab's_atoms_eV": {"B": {"in_the_trajectory": 2.33, "from_a_head-on_collision_of_two_free_atoms": 10.12}, "N": {"in_the_trajectory": 4.57, "from_a_head-on_collision_of_two_free_atoms": 12.27}}, "where_the_energy_is_at_the_end_eV": {"the_motion_of_all_that_left": 1.48, "the_motion_of_all_that_stayed": 9.98, "potential_energy": 8.5, "taken_up_by_friction": 5.04, "lost_by_the_total's_error": 0.01}, "some_steps": {"columns": ["fs", "the projectile's depth, Å", "its kinetic energy, eV", "its nearest atom, Å", "the slab's kinetic energy, eV", "the potential energy, eV"], "rows": [[1.3, -3.55, 25.03, "B 3.62", 0.0, -0.03], [9.8, -2.9, 24.84, "B 2.99", 0.0, 0.16], [18.4, -2.26, 23.13, "B 2.39", 0.08, 1.77], [29.1, -1.55, 14.78, "B 1.83", 2.66, 7.55], [33.0, -1.33, 10.82, "B 1.73", 5.12, 9.05], [44.8, -0.88, 3.62, "B 1.93", 9.7, 11.65], [85.5, -0.43, 0.1, "N 2.31", 11.79, 13.01], [126.9, -1.0, 1.34, "B 3.04", 10.76, 12.63], [161.4, -1.62, 1.43, "N 3.30", 13.22, 9.84], [195.9, -2.26, 1.51, "N 3.81", 12.11, 9.82], [237.8, null, null, null, 10.88, 9.09]]}}, "the_hardest_collision": {"about": "The step with the greatest force on the projectile, before anything had left. Its potential energy counts from the slab at rest and the projectile far away, and is a single point in each method on r²SCAN's structures.", "fs": 33.0, "depth_Å": -1.33, "nearest_atom": "B", "distance_Å": 1.73, "r²SCAN_force_eV_per_Å": 19.3, "the_projectile's_kinetic_energy_eV": 10.82, "potential_energy_eV": {"r²SCAN": 9.05, "r²SCAN+rVV10": 8.87, "PBEsol": 8.28, "RPBE": 9.34}, "the_methods'_spread": "1.06 eV, which is 4% of the impact's energy"}, "starting_structure": {"about": "36 atoms at and beneath the first contact, relaxed in r²SCAN. All places are in Cartesian Å, with x and y from the aim, and z from the host's top. The line of flight crosses x = y = 0 at z = 2.00.", "cell": [[18.754, -10.828, 0.0], [0.0, 21.655, 0.0], [0.0, 0.0, 14.0]], "r²SCAN_gap_on_these_k-points_eV": 5.44, "atoms": ["B 0.60 0.39 0.00", "N -0.65 -0.33 0.00", "N 1.85 -0.33 0.00", "B -0.65 -1.77 0.00", "N 0.60 1.84 0.00", "B -1.90 0.39 0.00", "B 1.85 -1.77 0.00", "N 0.60 -2.50 0.00", "B -0.65 2.56 0.00", "N -1.90 1.84 0.00", "B 3.10 0.39 0.00", "N -1.90 -2.50 0.00", "B 1.85 2.56 0.00", "N -3.15 -0.33 0.00", "N 3.10 1.84 0.00", "B -3.15 -1.77 0.00", "N 3.10 -2.50 0.00", "B 0.60 -3.94 0.00", "N -0.65 4.00 0.00", "B -3.15 2.56 0.00", "N 4.35 -0.33 0.00", "B -1.90 -3.94 0.00", "N 1.85 4.00 0.00", "B -4.40 0.39 0.00", "B 4.35 -1.77 0.00", "N -0.65 -4.66 0.00", "B 0.60 4.72 0.00", "N -4.40 1.84 0.00", "B 3.10 -3.94 0.00", "N 1.85 -4.66 0.00", "B 4.35 2.56 0.00", "N -4.40 -2.50 0.00", "B -1.90 4.72 0.00", "N -3.15 4.00 0.00", "B 5.60 0.39 0.00", "N -3.15 -4.66 0.00"]}, "run_times": ["r²SCAN relaxation in VASP (150 atoms): 1,069 s on 32 vCPUs (AMD EPYC).", "single points of a free atom or molecule in VASP, in several spin states (r²SCAN) (1 atoms): 33 s on 16 vCPUs (AMD EPYC).", "a leg of a r²SCAN trajectory in VASP, 3 runs (151 atoms): 752 to 7,305 s each on 32 vCPUs (AMD EPYC, Intel Xeon).", "single points in VASP (r²SCAN, r²SCAN+rVV10, PBEsol, RPBE), 2 runs (150 to 151 atoms): 298 to 364 s each on 32 vCPUs (AMD EPYC, Intel Xeon).", "single points of a free atom or molecule in VASP, in several spin states (r²SCAN, r²SCAN+rVV10, PBEsol, RPBE) (1 atoms): 46 s on 16 vCPUs (AMD EPYC).", "r²SCAN single point in VASP, with Bader's charges by critic2 (150 atoms): 297 s on 32 vCPUs (Intel Xeon)."]}